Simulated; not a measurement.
{"formula": "Ni0.5Fe0.5WO4", "space_group": "P2/c", "property": "random alloy", "of": {"alloy": "Ni1-xFexWO4", "x": 0.5}, "method": {"name": "r²SCAN+U (U = 2.5 eV on Fe, 2.4 eV on Ni and 3 eV on W) on a special quasirandom cell of 96 atoms, at 0 K and without the entropy of mixing; the gap is HSE06's without spin–orbit coupling, from that cell's highest filled level to its lowest empty one", "program": "The DFT code, and icet 4.0 for the arrangement", "known_error": "In our tests on 44 magnetic insulators of 3d metals, HSE06 missed the measured gap, mostly an edge of absorption, by 0.7 eV on average, and was usually too wide."}, "notes": ["Those differ slightly, which adds to the error of any difference between the runs, and can by itself fail a check.", "The gap is that of one small arrangement, whose outermost levels may lie on a few atoms, so it can differ in a larger cell.", "In our tests two codes' mixing energies differed by up to 1.3 meV per atom, which here would be 0.03 eV in the interaction parameter.", "r²SCAN+U can choose the wrong magnetic order for an end member, or give one to a crystal that really has none.", "The distances are means over each shared site's 6 nearest atoms.", "The formation energy is relative to Fe's fitted energy, Ni's fitted energy, W's fitted energy and O₂'s fitted energy."], "values": {"band_gap_eV": 2.12, "mixing_energy_meV_per_atom": 1.4, "interaction_parameter_eV_per_shared_site": 0.035, "formation_energy_eV_per_atom": -1.989, "net_spin_moment_μB_per_atom": 0.0, "mean_sizes_of_spin_moments_in_atomic_spheres_μB": {"Fe": 3.42, "Ni": 1.71}, "density_g_per_cm3": 7.69, "volume_Å3_per_atom": 10.97, "volume_above_vegards_law_percent": -0.2, "mean_nearest_neighbour_distances_Å": {"Ni–O": 2.08, "Fe–O": 2.12}}, "structure": {"cell": {"a": 4.674, "b": 5.697, "c": 4.945, "beta": 89.91}, "sites": [[{"Ni": 0.5, "Fe": 0.5}, "2e", 0, 0.1642, 0.25], ["W", "2f", 0.5, 0.6802, 0.25], ["O", "4g", 0.2441, 0.1235, 0.6011], ["O", "4g", 0.2839, 0.393, 0.0669]], "relaxed_in": "r²SCAN+U", "starting_structure": "one between the relaxed NiWO4 and FeWO4, both begun in the structure of NiWO4, which is a measured one from the Crystallography Open Database"}, "ground_state": {"method": "r²SCAN+U", "program": "dft", "energy_above_hull_meV_per_atom": 1}, "notes_on_the_results": {"notes": ["The cell's spins were started in the antiferromagnetic order that was found for FeWO4, with its ions' orbitals filled as in the end members. No other start was tried, so a lower state may exist, and a real alloy's spins may be disordered. The mixing energy is taken from each end member's own lowest state, which for NiWO4 is antiferromagnetic.", "The structure is the supercell's average, in NiWO4's symmetry, and the atoms lie up to 0.07 Å from its sites. A learned potential took the relaxation's first steps, and DFT finished it."]}, "run_times": {"this_property": ["r²SCAN+U single point, 32 runs: from 8 s (12 atoms, 72 k-points, light settings) to 84 s (24 atoms, 150 k-points, spin-polarised) on 4 vCPUs, summing to 11 min.", "r²SCAN+U single point, 13 runs (spin-polarised): from 7 s (24 atoms, 36 k-points, light settings) to 34 s (24 atoms, 150 k-points) on 16 vCPUs (AMD EPYC), summing to 2.7 min.", "r²SCAN+U single point (96 atoms, 4×4×4 k-mesh, spin-polarised): 15 min on 32 vCPUs (AMD EPYC).", "r²SCAN+U relaxation (12 atoms, 72 k-points, spin-polarised, 7 steps): 41 s on 4 vCPUs (Intel Xeon Platinum 8488C).", "r²SCAN+U relaxation, 2 runs (spin-polarised): 14 s (12 atoms, 72 k-points, 8 steps) and 5.1 min (96 atoms, 12 k-points, 4 steps) on 16 vCPUs (AMD EPYC).", "r²SCAN+U single point with band energies, 3 runs (24 atoms, spin-polarised): from 61 s (150 k-points, bands at 26 k-points) to 69 s (24 k-points, bands at 15 k-points) on 4 vCPUs, summing to 3.3 min.", "r²SCAN+U single point with band energies, 2 runs (24 atoms, 150 k-points, spin-polarised): 44 s (bands at 95 k-points) and 45 s (bands at 38 k-points) on 16 vCPUs (AMD EPYC).", "r²SCAN+U single point with band energies, 2 runs (96 atoms, 4×4×4 k-mesh, spin-polarised): 13 min (bands at 36 k-points) and 15 min (bands at 30 k-points) on 32 vCPUs (AMD EPYC).", "r²SCAN+U+SOC single point with band energies (24 atoms, 24 k-points, bands at 15 k-points): 99 s on 16 vCPUs (AMD EPYC).", "The learned potential PET-OMat, first guess at the structure, which DFT may not use (12 atoms): 9 s on 4 vCPUs (AMD EPYC).", "r²SCAN+U search for the lowest filling of the orbitals, 2 runs (spin-polarised, light settings): 19 s (24 atoms, 12 k-points) and 54 s (12 atoms, 3×3×3 k-mesh) on 4 vCPUs (AMD EPYC).", "The learned potential PET-OMat, relaxations of the shaken end members, with the choice of their supercell (96 atoms): 53 s on 4 vCPUs (AMD EPYC).", "icet and the learned potential PET-OMat, search for a special quasirandom structure, and its relaxation to start DFT from (96 atoms): 40 s on 4 vCPUs (Intel Xeon).", "r²SCAN+U relaxation, unconverged (96 atoms, 12 k-points, spin-polarised, 6 steps): 20 min on 16 vCPUs (AMD EPYC).", "HSE06 single point with band energies (96 atoms, 8 k-points, bands at 3 k-points, spin-polarised): 13 min on 32 vCPUs (AMD EPYC).", "PBEsol+U single point (96 atoms, 8 k-points, spin-polarised): 2.9 min on 16 vCPUs (AMD EPYC).", "PBEsol+U search for the lowest filling of the orbitals, with its SCF unconverged (96 atoms, 8 k-points, spin-polarised, light settings): 13 min on 16 vCPUs (AMD EPYC).", "HSE06 single point with band energies (96 atoms, 8 k-points, bands at 3 k-points, spin-polarised): 4.5 h on 32 vCPUs (AMD EPYC).", "Together these used 187 vCPU-hours.", "Of these, the runs added for a random alloy's supercell (methods run: r²SCAN+U, a learned potential, HSE06, PBEsol+U) used 186 vCPU-hours.", "A calculation may also rest on runs that weren't added for it.", "Its runs, timed or not, include those on its pure end members."]}}